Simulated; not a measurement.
{"formula": "NaMg3Al6Si6O18(BO3)3(OH)4", "space_group": "R3m", "property": "lattice thermal conductivity", "of": {"temperature_K": 300}, "method": {"name": "the phonons' Boltzmann equation with three-phonon, four-phonon and isotope scattering, and wave-like tunnelling between branches, on forces from r²SCAN", "program": "The DFT code, phono3py 4.13 and FourPhonon 1.3, with our own scripts for the force constants", "known_error": "In our tests near 300 K, some in PBEsol, crystals that were too anharmonic for this method or had imaginary modes came out at 0.3 to 4 times the measured value."}, "notes": ["The crystal is taken as perfectly ordered, and any mixing of its elements on one kind of site, as in a solid solution, would usually lower the conductivity, and greatly if their masses differ widely.", "An element's sites are numbered in the order in which the structure lists them.", "Wavevectors q are in the reciprocal axes of the conventional cell. After ≡ comes the shortest equivalent one.", "The remaining notes are on the crystal's structure and ground state.", "The gap in r²SCAN is typically 20 to 30% too narrow, by our tests."], "caution": "Some of these results are doubtful; see the notes after them.", "structure": {"cell": {"a": 15.968, "c": 7.185}, "sites": [["Na", "3a", 0, 0, 0.0007], ["Mg", "9b", 0.0632, 0.9368, 0.6303], ["Al", "18c", 0.0352, 0.405, 0.3109], ["H", "3a", 0, 0, 0.3476], ["H", "9b", 0.1346, 0.8654, 0.8797], ["Si", "18c", 0.0018, 0.1923, 0.259], ["B", "9b", 0.2233, 0.7767, 0.47], ["O", "3a", 0, 0, 0.4801], ["O", "9b", 0.0925, 0.9075, 0.1688], ["O", "9b", 0.1351, 0.8649, 0.7453], ["O", "9b", 0.2405, 0.7595, 0.8562], ["O", "9b", 0.2716, 0.7284, 0.4459], ["O", "18c", 0.0093, 0.1984, 0.4809], ["O", "18c", 0.0483, 0.3811, 0.8422], ["O", "18c", 0.1228, 0.3952, 0.4809]], "relaxed_in": "r²SCAN", "starting_structure": "a calculated one from the Materials Cloud three-dimensional crystals database, as copied in the data set Massive Atomic Diversity"}, "values": {"conductivity_W_per_m_K": null}, "ground_state": {"method": "r²SCAN", "program": "dft", "energy_above_hull_meV_per_atom": 0, "magnetic_order": "none"}, "notes_on_the_results": {"notes": ["The conductivity isn't settled, since the calculation gives its phonons a mean width of 43.5% of their frequencies, counting none as over 100%, which is too wide for the method, whose limit is 8%. That width may be the method's error, since the crystal has stiff bonds, with phonons up to 3955 cm⁻¹, and where such bonds swing, as in a molecular ion, this method can overstate four-phonon scattering. Without four-phonon scattering, whose calculated rates are unsure once they are so high, the mean width would be 1.3%. The fitted force constants give no imaginary phonon.", "The solution itself came to 1.16 W/(m K), as a mean over directions. That and the figures below may be far off, and count as no values. In our tests, crystals that were too anharmonic mostly came out at 0.4 to 0.9 times their measured conductivities, but CuI at 4 times. The force constants were fitted to the forces in 48 randomly displaced supercells, with Born charges found by perturbation theory with r²SCAN.", "By direction, the solution came to 1.26 W/(m K) in the plane of a and b, and 0.98 along c.", "The heat capacity is 2.53 MJ/(m³ K). In displacements as large as classical thermal motion's, the cubic forces are 13% of the harmonic ones. The strongest bonds set that figure, which says little of a loosely held atom. Over all the modes, most of which carry little heat, the phonons' widths are on average 43.5% of their frequencies, and would be 1.3% without four-phonon scattering. Four-phonon collisions make 88% of the scattering of those that carry the heat.", "Half of the heat is carried by phonons below 82 cm⁻¹, and nine tenths below 279, in a spectrum that reaches 3955 and whose widest gap runs from 1420 to 3741. Half is carried by free paths of over 2.4 nm, in modes that hold 0.42% of the heat capacity. Half is carried by phonons that are faster than 4.2 km/s, and half by those that live longer than 0.47 ps. These medians follow whichever modes still carry the heat, so more scattering can raise them.", "By frequency, in steps of 100 cm⁻¹ from zero, the shares of the heat are 61, 22, 8, 2, 1 and 1%, with 4% above 600. By branch, counted from the lowest at each wavevector, the first 6 carry 16, 38, 11, 1, 1 and 1%, and the other 156 together 32%.", "These are the 8 modes with the largest shares of the heat on this mesh of 135 wavevectors, each with its number of equivalent wavevectors, its frequency, speed and lifetime, and their joint share: branch 2 at q = (1/3, 0, 0), ×6, 47 cm⁻¹, 5.8 km/s, 1.7 ps, 13.3%; branch 3 at q = (1/3, 0, 0), ×6, 80 cm⁻¹, 9.3 km/s, 0.30 ps, 6.1%; branch 2 at q = (1/3, 1/3, 0), ×6, 76 cm⁻¹, 4.2 km/s, 1.7 ps, 5.7%; branch 2 at q = (0, 0, 1/5), ×2, 41 cm⁻¹, 4.3 km/s, 1.8 ps, 4.2%; branch 1 at q = (0, 0, 1/5), ×2, 41 cm⁻¹, 4.3 km/s, 1.8 ps, 4.2%; branch 7 at q = (1/3, 1/3, 0), ×6, 137 cm⁻¹, 7.1 km/s, 0.42 ps, 4.0%; branch 2 at q = (1/3, 0, 1/5), ×6, 66 cm⁻¹, 5.2 km/s, 0.57 ps, 3.7%; branch 1 at q = (1/3, 0, 0), ×6, 35 cm⁻¹, 4.3 km/s, 0.79 ps, 3.5%. The modes nearest Γ also stand for the longer waves that the mesh misses, so their shares, and those of the lowest frequencies, depend on the mesh. The four-phonon rates are sampled at random, so the lifetime and share of a mode that is scattered mostly that way can be far off.", "It would be the same with one isotope of each element, and 1% higher by relaxation times. Tunnelling between modes gives 80% of it, or 0.94 W/(m K), which is left out of the shares of the heat above. Our own correction for the longest sound waves, which phono3py's mesh samples poorly, gives 4% of the conductivity. In grains of 100 nm, whose walls scatter every phonon, it is 1.15 W/(m K), or 99% as much. That includes 0.94 W/(m K) of tunnelling, which was calculated again with the walls' scattering added to the modes' widths. Of the heat in those grains, tunnelling aside, half is carried below 85 cm⁻¹ and nine tenths below 283, and the lowest three branches carry 64%. With tunnelling, the conductivity within such a grain is 1.24 W/(m K) along a, 1.24 along b and 0.97 along c. Tunnelling isn't calculated again for the mean value with one isotope of each element, but is held at 0.94 W/(m K). No value is given without four-phonon scattering, since it came out over three times as high or unphysical, as can happen where a mode has almost no three-phonon decay on the mesh.", "By the fitted force constants, the lowest optical mode at Γ is 110 cm⁻¹, moving the atoms mostly perpendicular to c, with 73% of its kinetic energy on Na and 13% on O; and the lowest mode of the waves that double the cell, at q = (0, 1/2, 1) ≡ (1/2, 1/2, 0), is 73 cm⁻¹, with 47% of its kinetic energy on O (12% on O8 and 10% on O7), 16% on Al, 14% on Si and 12% on Na. A mode can be low because its atoms are heavy, so these shares needn't show which atom is held most loosely.", "At 300 K its phonons are strongly damped. Heat then also shifts their frequencies, which is left out, and can change the value by a third or more. The widths and the four-phonon share may be too high, and the conductivity too low, since the crystal has stiff bonds, with phonons up to 3955 cm⁻¹, and where such bonds swing, as in a molecular ion, this method can overstate four-phonon scattering. Hydrogen's zero-point motion is large, and its effect on the force constants is left out. In our test, r²SCAN gave LiH 1.5 times its measured conductivity, and NaH 3 times a pressed pellet's.", "A separate calculation of its harmonic spectrum, by frozen waves, found no imaginary mode at its own wavevectors."]}, "run_times": {"this_property": ["Drawing of randomly displaced supercells: 8 s on 4 vCPUs (Intel Xeon).", "r²SCAN single point, 52 runs: from 6 s (162 atoms, 2 k-points) to 72 s (270 atoms, 4 k-points) on 16 vCPUs, summing to 22 min.", "r²SCAN DFPT permittivity and Born charges with their ground state (54 atoms, 28 k-points, further k-points of its own for the field's response): 43 s on 16 vCPUs (Intel Xeon).", "phono3py and FourPhonon, phonon Boltzmann transport with three-phonon scattering and randomly sampled four-phonon processes, after a fit of force constants to given forces (54 atoms, 135 three-phonon q-points): 16 min on 16 vCPUs (Intel Xeon).", "Together these used 10 vCPU-hours."]}}